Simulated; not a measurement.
{"property": "charge levels of a point defect", "host": "bulk 2H-MoS₂", "formula": "MoS2", "space_group": "P6_3/mmc", "defect": "W on a site of Mo", "symbol": "W_Mo", "method": "The defects' values and the gaps are calculated by DFT, and not measured. The main ones are the hybrid HSE06's, with r²SCAN's beside them where those were obtained. The program is the DFT code, a plane-wave PAW code, at 420 eV, with one mean-value k-point in each supercell. In every functional the cell is held at the measured lattice, and the host's sites and the distances between them are r²SCAN's. At each charge r²SCAN relaxed many starts in the small cell (sites, bonds made or broken, spins and random moves), and the best of those in the main cell. HSE06 then relaxed the best few at the charges that might be stable, with further starts where a carrier might settle on one atom. Charged cells have Kumagai and Oba's correction (Phys. Rev. B 89, 195205), by our own code, with the static permittivity. Band edges are the perfect crystal's in the same functional, a hybrid's from a coarse mesh plus r²SCAN's change to a fine one, and they aren't shifted to the measured gap. As a check of the size, r²SCAN's lowest structures were relaxed again in the large cell. There is no spin–orbit coupling, dispersion term or vibrational energy. Each run's spin is collinear and fixed. Open shells with no net spin were tried only on dangling bonds in a covalent crystal, or where some moments had turned over by themselves. Holes on separate anions were mostly tried only with parallel spins, so their net spin is undecided.", "known_error": "Against 60 measured levels of pairs, most of them in Si and none a deep one in an oxide, this method's HSE06 missed by 0.09 eV on average and by at most 0.42, so close levels or spins may be in the wrong order, and 14 of the 60 came out metastable or at or beyond a band's edge. Against 18 measured binding energies HSE06 missed by 0.21 eV on average and by at most 0.74, nearly always binding too strongly. Other functionals' values weren't checked against measurements. Levels in wide-gap oxides and nitrides are probably less sure, since they move with the share of exact exchange. The large cell moved about 95% of r²SCAN's levels and bindings by 0.09 eV or less, though it tends to move a layered host's further. Searching 61 defects again, with three times the random moves, found a lower state in HSE06 for 5 of them, by 0.2 to 0.5 eV, and at 7 of 183 stable charges.", "definitions": "Each charge has the lowest sites, shape and spin that were found for it, so a level may join states on unlike sites. Levels are thermodynamic. Stable charges, structures and unlabelled values are HSE06's. A level at or just beyond an edge is of a localised state, and may lie inside the real gap, above all where HSE06's is too narrow. Another functional's values are for the same charges, from its own valence band, and may lie outside its own gap. They're left out where no such state was obtained in it, or its lowest isn't counted. A state isn't counted if a carrier has over 30% of its weight spread on the far half of the atoms, so shallow, hydrogen-like levels are missing, and such a donor or acceptor shows as charged across the gap. Nor is one in which the host breaks down at an extreme charge, by joining its anions with more holes than the parts bring or by further atoms leaving their sites, though most that have a milder charge's shape do count, as do most pairs with v_O at +2. Such states weren't searched in full. A state's energy is its cell's less the perfect cell's, with its electrons exchanged at the valence band's top and no reservoir for its atoms. Its nearest atoms are in Å from its middle. An atom's moment is the spin in its share of the cell, which can be a neighbour's dangling bond's. A small v is a vacancy.", "notes_with_values_in_HSE06_unless_they_name_another_method": [], "band_gap_eV": {"HSE06": 1.44, "r2SCAN": 1.0}, "stable_charges_in_HSE06": [0], "charge_transition_levels": [], "states": [{"method": "HSE06", "charge": 0, "stable_for_fermi_levels_eV": [0.0, 1.44], "net_spin_μB": 0, "structure": "One W lies on a 6-fold site of Mo, with 6 S at 2.39 Å.", "energy_eV": {"HSE06": -5427.659}, "of_which_Kumagai_Oba_correction_eV": 0, "nearest_atoms": ["W 0.00 0.00 0.00", "S -1.58 -0.91 -1.54", "S 1.58 -0.91 -1.54", "S 0.00 1.83 -1.54", "S -1.58 -0.91 1.54", "S 1.58 -0.91 1.54", "S 0.00 1.83 1.54", "Mo -3.17 0.00 0.00", "Mo -1.58 -2.75 0.00", "Mo 3.17 0.01 0.00", "Mo 1.58 -2.75 0.00", "Mo -1.59 2.75 0.00", "Mo 1.59 2.75 0.00"]}], "search": {"charges_tried": [-2, -1, 0, 1, 2], "r2SCAN_relaxations_in_the_small_cell": 179, "r2SCAN_relaxations_in_the_main_cell": 5, "HSE06_relaxations": 1}, "host_crystal": {"lattice": "measured (Physical Review B 65, 0921051, 2002), with the atoms relaxed in r²SCAN", "primitive_cell_Å": ["3.1690 0.0000 0.0000", "-1.5845 2.7444 0.0000", "0.0000 0.0000 12.3240"], "atoms_Å": ["Mo 0.0000 1.8296 3.0810", "Mo 1.5845 0.9148 9.2430", "S 0.0000 1.8296 7.6898", "S 1.5845 0.9148 4.6342", "S 1.5845 0.9148 1.5278", "S 0.0000 1.8296 10.7962"], "static_permittivity_in_r2SCAN_xx_yy_zz": [14.9, 14.9, 6.0], "supercells": {"small": {"atoms": 72, "nearest_image_Å": 11}, "main": {"atoms": 120, "nearest_image_Å": 12.7, "matrix": [[4, 0, 0], [0, -1, -1], [3, 5, 0]], "k_point": [0.23, 0.27, 0.25]}, "large": {"atoms": 240, "nearest_image_Å": 17.6}}}, "run_times": ["search of many r²SCAN relaxations, four at a time, in the small cell, 5 runs (72 atoms): 415 to 1,012 s each on 16 vCPUs (AMD EPYC).", "r²SCAN relaxation, in the main cell, 6 runs: 54 to 111 s each on 8 vCPUs (AMD EPYC).", "HSE06 band edges, in the primitive cell (6 atoms): 14 s on 32 vCPUs (AMD EPYC).", "r²SCAN band edges, in the primitive cell, 2 runs (6 atoms): 10 s each on 32 vCPUs (AMD EPYC).", "HSE06 relaxation, in the main cell, 2 runs: 6 s each on one H100.", "r²SCAN relaxation, in the large cell: 50 s on 32 vCPUs (AMD EPYC).", "r²SCAN relaxation, in the large cell: 5 s on one H100."]}